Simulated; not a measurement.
{"formula": "Ni4Rh3", "space_group": "I4/mmm", "property": "orbital make-up of the electronic states", "method": {"name": "r²SCAN, with Löwdin's projections of the states", "program": "our DFT code", "known_error": "In our tests on 61 crystals, our DFT code and VASP agreed within 0.05 eV on a centre and 1 point on a share nine times in ten, but another choice of orbitals often changes a share by 10 to 60% of itself, and typically moves a centre by 0.1 eV, or by 0.3 for an early metal's d and 0.7 for a metal's p."}, "notes": ["Our DFT code projects the states on free atoms' orbitals, made orthogonal by Löwdin's method, and our own script averages over energy, so counts and shares are approximate.", "A shell's centre is the mean energy of the middle 80% of its filled states, over all its element's atoms, and its marks are the means around their 10% and 90% points. Its count includes its share of the bonds, so a formally empty shell has one too.", "Energies are from the Fermi level, and states are counted down to −12 eV. A shell may have gaps between its marks, so its centre is a mean and needn't be a level. Weight in a distant band can pull a mark far out, and the centre too.", "Densities of states are of both spins, and are converged to about 5%, except beside narrow peaks and in dips. Those at the Fermi level are averaged over about 0.1 eV, so beside a steep edge they take in its tail.", "The rest of the states lies in shells that aren't named, such as most elements' outer s, or in no orbital, as between the atoms. Most metals' empty p shells aren't projected on, so their neighbours' counts and shares take in part of that weight.", "The remaining notes are on the crystal's structure and ground state.", "r²SCAN can give a metal moments that are too large, or that the real one lacks, and can choose the wrong order."], "caution": "The crystal's structure or ground state is in some doubt; see the notes after the results.", "values": {"filled_shells": {"Ni 3d": {"electrons_per_atom": 8.7, "centre_eV": -2.31, "lower_mark_eV": -4.3, "upper_mark_eV": -0.7}, "Rh 4d": {"electrons_per_atom": 8.2, "centre_eV": -3.06, "lower_mark_eV": -5.4, "upper_mark_eV": -0.6}}, "states_at_the_fermi_level_per_eV_per_atom": 0.99, "mean_states_per_eV_per_atom_in_ranges_from_the_fermi_level": {"−1.5 to 0 eV": 1.63, "−0.3 to 0 eV": 1.08, "0 to 0.3 eV": 1.02, "0 to 1.5 eV": 0.81}, "shares_at_the_fermi_level_percent": {"Ni 3d": 54, "Rh 4d": 39, "the rest": 7}, "states_at_the_fermi_level_per_eV_per_atom_of_its_element": {"Ni 3d": 0.94, "Rh 4d": 0.9}}, "structure": {"cell": {"a": 2.612, "c": 24.959}, "sites": [["Ni", "4e", 0, 0, 0.138], ["Ni", "4e", 0, 0, 0.428], ["Rh", "2a", 0, 0, 0], ["Rh", "4e", 0, 0, 0.29]], "relaxed_in": "r²SCAN", "starting_structure": "a calculated one from the Alexandria database"}, "ground_state": {"method": "r²SCAN", "program": "our DFT code", "energy_above_hull_meV_per_atom": 39, "magnetic_order": "ferromagnetic"}, "notes_on_the_results": {"notes": ["Within 1.5 eV of the Fermi level the density of states, per eV and atom and averaged over about 0.1 eV, is highest (2.20) at the lower end of that range. Within 1.5 eV of the Fermi level it is lowest (0.30) at the upper end of that range.", "The remaining notes are on the crystal's structure and ground state.", "Another structure of this formula, one from Alexandria in space group C2/m, lies 21 meV per atom below the crystal.", "The ground state leaves out spin–orbit coupling, which is strong on Rh, and can change or remove the moments, and with them the order and any gap."]}, "run_times": {"this_property": ["Our DFT code, r²SCAN single point with density of states (7 atoms, 14×14×14 k-mesh, 25×25×25 k-mesh for the density of states, spin-polarised): 2.8 min on 16 vCPUs (Intel Xeon)."]}}